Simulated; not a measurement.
{"formula": "Cs2Na2ThSe4", "space_group": "C2/m", "property": "band gap", "method": {"name": "HSE06, without phonons or spin–orbit coupling, but for the values that name the coupling", "program": "dft", "known_error": "In our tests on 150 semiconductors to which it gave 1 to 4 eV, HSE06 missed the measured gap by 0.3 eV on average, and was up to about 1 eV too narrow in ionic ones."}, "notes": ["The change that spin–orbit coupling makes to the gap is from HSE06 made self-consistent with it.", "Coordinates of k are in the reciprocal axes of the conventional cell."], "values": {"band_gap_eV": 2.9, "gap_type": "indirect", "valence_top_at": "zone-boundary point k = (1, 0, −0.5)", "conduction_bottom_at": "Γ", "least_direct_gap_eV": 2.94, "least_direct_gap_at": "Γ", "band_gap_with_spin_orbit_eV": 2.88, "gap_type_with_spin_orbit": "direct, or nearly so", "least_direct_gap_with_spin_orbit_eV": 2.88}, "structure": {"cell": {"a": 16.667, "b": 4.5, "c": 8.344, "beta": 110.14}, "sites": [["Cs", "4i", 0.137, 0, 0.5612], ["Na", "4i", 0.3193, 0, 0.0242], ["Th", "2a", 0, 0, 0], ["Se", "4i", 0.1854, 0, 0.171], ["Se", "4i", 0.4912, 0, 0.2279]], "relaxed_in": "r²SCAN+rVV10", "starting_structure": "a calculated one from the Alexandria database"}, "ground_state": {"method": "r²SCAN+rVV10", "program": "dft", "energy_above_hull_meV_per_atom": 27, "band_gap_eV": 2.53, "band_gap_with_spin_orbit_eV": 2.51, "magnetic_order": "none"}, "run_times": {"this_property": ["HSE06 single point with band energies, 2 runs (9 atoms): 22 s (16 k-points, bands at 1 k-point) and 1.7 min (36 k-points, bands at 2 k-points) on 16 vCPUs (AMD EPYC).", "HSE06+SOC single point with band energies (9 atoms, 16 k-points, bands at 1 k-point): 4.7 min on 16 vCPUs (AMD EPYC).", "Together these used 1.8 vCPU-hours."]}}